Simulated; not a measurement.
{"formula": "TaPd6In", "space_group": "P4/mmm", "property": "orbital make-up of the electronic states", "method": {"name": "r²SCAN, with Löwdin's projections of the states", "program": "our DFT code", "known_error": "In our tests on 61 crystals, our DFT code and VASP agreed within 0.05 eV on a centre and 1 point on a share nine times in ten, but another choice of orbitals often changes a share by 10 to 60% of itself, and typically moves a centre by 0.1 eV, or by 0.3 for an early metal's d and 0.7 for a metal's p."}, "notes": ["Our DFT code projects the states on free atoms' orbitals, made orthogonal by Löwdin's method, and our own script averages over energy, so counts and shares are approximate.", "A shell's centre is the mean energy of the middle 80% of its filled states, over all its element's atoms, and its marks are the means around their 10% and 90% points. Its count includes its share of the bonds, so a formally empty shell has one too.", "Energies are from the Fermi level, and states are counted down to −12 eV, or −17 for Ta 5d, In 5s and In 5p. A shell may have gaps between its marks, so its centre is a mean and needn't be a level. Weight in a distant band can pull a mark far out, and the centre too.", "Densities of states are of both spins, and are converged to about 5%, except beside narrow peaks and in dips. Those at the Fermi level are averaged over about 0.1 eV, so beside a steep edge they take in its tail.", "The rest of the states lies in shells that aren't named, such as most elements' outer s, or in no orbital, as between the atoms. Most metals' empty p shells aren't projected on, so their neighbours' counts and shares take in part of that weight.", "These states are calculated without spin–orbit coupling, which would split In 5p and Ta 5d."], "values": {"filled_shells": {"Ta 5d": {"electrons_per_atom": 3.6, "centre_eV": -3.8, "lower_mark_eV": -5.8, "upper_mark_eV": -1.1}, "Pd 4d": {"electrons_per_atom": 9.3, "centre_eV": -3.46, "lower_mark_eV": -5.4, "upper_mark_eV": -1.5}, "In 5s": {"electrons_per_atom": 1.2, "centre_eV": -6.07, "lower_mark_eV": -8.4, "upper_mark_eV": -1.4}, "In 5p": {"electrons_per_atom": 1.9, "centre_eV": -4.04, "lower_mark_eV": -6.3, "upper_mark_eV": -1.1}}, "states_at_the_fermi_level_per_eV_per_atom": 0.12, "mean_states_per_eV_per_atom_in_ranges_from_the_fermi_level": {"−1.5 to 0 eV": 0.56, "−0.3 to 0 eV": 0.14, "0 to 0.3 eV": 0.17, "0 to 1.5 eV": 0.67}, "shares_at_the_fermi_level_percent": {"Pd 4d": 31, "In 5p": 28, "Ta 5d": 18, "In 5s": 2, "the rest": 21}, "states_at_the_fermi_level_per_eV_per_atom_of_its_element": {"Ta 5d": 0.17, "Pd 4d": 0.049, "In 5s": 0.022, "In 5p": 0.27}}, "structure": {"cell": {"a": 3.959, "c": 7.945}, "sites": [["Ta", "1a", 0, 0, 0], ["Pd", "1c", 0.5, 0.5, 0], ["Pd", "1d", 0.5, 0.5, 0.5], ["Pd", "4i", 0, 0.5, 0.238], ["In", "1b", 0, 0, 0.5]], "relaxed_in": "r²SCAN", "starting_structure": "a calculated one from the Alexandria database"}, "ground_state": {"method": "r²SCAN", "program": "our DFT code", "energy_above_hull_meV_per_atom": 0, "magnetic_order": "none"}, "notes_on_the_results": {"notes": ["Within 1.5 eV of the Fermi level the density of states, per eV and atom and averaged over about 0.1 eV, is highest (1.15) at −1.10 eV. Within 1.5 eV of the Fermi level it is lowest (0.11) at −0.05 eV."]}, "run_times": {"this_property": ["Our DFT code, r²SCAN single point with density of states (8 atoms, 405 k-points, 2,601-point k-mesh for the density of states): 14 s on 16 vCPUs (AMD EPYC)."]}}